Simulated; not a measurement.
{"formula": "SrGa6", "space_group": "P4/mmm", "property": "Bader charges", "method": {"name": "r²SCAN, with Bader's analysis of the density", "program": "our DFT code", "known_error": "In our tests on over 100 crystals, our DFT code's and VASP's mean charges of an element differed by 0.01 e in the median, and by about 0.3 e at most, in perchlorates, where our DFT code's match a calculation with all the electrons."}, "notes": ["Sites are numbered by element in the order of the structure's list, and are given only where an element's atoms differ by 0.05 e or more.", "A Bader charge is not an oxidation state: in a salt it's usually smaller, and in an alloy it also counts how the atoms share the space.", "Our own script averages the atoms' charges, and gives any maximum of the density on a bond between two like atoms of a non-metal or metalloid to those atoms.", "Electrons between the atoms, as in an electride, count as an atom's unless the density has a maximum there."], "values": {"mean_charges_e": {"Sr": 1.33, "Ga": -0.22}, "charges_of_unlike_sites_e": {"Ga1": -0.46, "Ga2": -0.1}, "mean_basin_volumes_Å3": {"Sr": 18.9, "Ga": 21.2}}, "structure": {"cell": {"a": 4.341, "c": 7.754}, "sites": [["Sr", "1a", 0, 0, 0], ["Ga", "2h", 0.5, 0.5, 0.1639], ["Ga", "4i", 0, 0.5, 0.342]], "relaxed_in": "r²SCAN", "starting_structure": "a calculated one, made by putting other elements into a structure from the Materials Project or the Crystallography Open Database and relaxing it with the learned potential PET-OMat"}, "ground_state": {"method": "r²SCAN", "program": "our DFT code", "energy_above_hull_meV_per_atom": 43, "magnetic_order": "none"}, "notes_on_the_results": {"notes": ["The remaining notes are on the crystal's structure and ground state.", "The crystal's relaxation began in space group P4/nbm with 14 atoms in the primitive cell, and ended within 0.03 Å of the higher symmetry of space group P4/mmm."]}, "run_times": {"this_property": ["Our DFT code, r²SCAN single point with Bader charges (7 atoms, 576 k-points): 26 s on 4 vCPUs (Intel Xeon)."]}}